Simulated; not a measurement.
{"formula": "CsRbMnF5", "space_group": "Pmmm", "property": "band gap", "method": {"name": "HSE06, without phonons or spin–orbit coupling", "program": "dft", "known_error": "In our tests on 44 magnetic insulators of 3d metals, HSE06 missed the measured gap, mostly an edge of absorption, by 0.7 eV on average, and was usually too wide."}, "notes": ["Whether the gap is direct is judged in the zone of the magnetic cell, which is twice as large as the crystal's primitive cell and folds its bands.", "Excitations within a partly filled d shell can absorb light far below this gap.", "The remaining notes are on the crystal's structure and ground state.", "r²SCAN+U can choose the wrong magnetic order, or give one to a crystal that really has none."], "values": {"band_gap_eV": 4.11, "gap_type": "indirect, but nearly direct", "least_direct_gap_eV": 4.13, "sizes_of_the_largest_moments_within_atomic_spheres_μB": {"Mn": 3.29}}, "structure": {"cell": {"a": 4.199, "b": 5.995, "c": 6.431}, "sites": [["Cs", "1a", 0, 0, 0], ["Rb", "1g", 0, 0.5, 0.5], ["Mn", "1d", 0.5, 0, 0.5], ["F", "1c", 0, 0, 0.5], ["F", "4v", 0.5, 0.221, 0.2957]], "relaxed_in": "r²SCAN+U (U = 1.7 eV on Mn)", "starting_structure": "a calculated one from the Open Quantum Materials Database"}, "ground_state": {"method": "r²SCAN+U", "program": "dft", "energy_above_hull_meV_per_atom": 0, "band_gap_eV": 2.3, "magnetic_order": "antiferromagnetic"}, "run_times": {"this_property": ["HSE06 single point with band energies (16 atoms, 3×3×3 k-mesh, bands at 6 k-points, spin-polarised): 51 s on 16 vCPUs (Intel Xeon)."]}}